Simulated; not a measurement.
{"formula": "TiMoCu", "space_group": "P4/nmm", "property": "surface energy and work function", "of": {"face": "(1 0 0)", "termination": "half a plane of TiMoCu, with TiMoCu at 1.57 Å beneath it as cut"}, "method": {"name": "r²SCAN on a slab", "program": "dft", "known_error": "In our r²SCAN tests, work functions were 0.2 eV too low on average and up to 0.7 (37 faces of 16 crystals), and five elements' mean surface energies within 21% of measurement; compounds' are untested."}, "notes": ["The surface stress is rough: in our test on one face of a metal, it went from 0.8 to 1.9 N/m with the mesh and the thickness.", "The cut leaves half of one plane on each side, and a face that ends in a whole plane can have very different values.", "The cut breaks 18.1 Ti–Cu (2.63 to 2.68 Å), 14.4 Mo–Mo (2.69 to 3.14 Å), 14.4 Ti–Mo (2.74 Å), 7.2 Cu–Cu (2.55 Å) and 7.2 Ti–Ti (3.14 Å) bonds per nm², for the two new faces together.", "The slab is bare and stoichiometric. A learned potential (PET-OMat) chose its cut and starting positions, from which r²SCAN relaxed it. A reconstruction may have been missed, and no other thickness was tried."], "structure": {"origin_choice": 2, "cell": {"a": 3.137, "c": 8.828}, "sites": [["Ti", "2c", 0.25, 0.25, 0.232], ["Mo", "2c", 0.25, 0.25, 0.586], ["Cu", "2c", 0.25, 0.25, 0.9286]], "relaxed_in": "r²SCAN", "starting_structure": "a guess, made by putting other elements into another crystal's structure, and relaxing or resizing it with learned potentials", "slab": {"atoms": 60, "thickness_A": 15.7, "surface_cell": {"a": 3.14, "b": 17.66, "gamma": 90.0}}}, "values": {"surface_energy_J_per_m2": 2.88, "work_function_eV": 3.68, "tensile_surface_stress_averaged_over_directions_N_per_m": 2.4, "outer_atoms_move_out_from_slab_middle_A": {"Ti": -0.16, "Mo": -0.16, "Cu": -0.09}}, "ground_state": {"method": "r²SCAN", "program": "dft", "energy_above_hull_meV_per_atom": 0, "magnetic_order": "none"}, "notes_on_the_results": {"notes": ["Another cut of this face gives 2.77 J/m²."]}, "run_times": {"this_property": ["The learned potential PET-OMat, first guess at the structure, which DFT may not use (6 atoms): 8 s on 4 vCPUs (AMD EPYC).", "The learned potential PET-OMat, screening and relaxations of candidate slabs, 3 runs (at most 112 atoms): from 29 s (1 face) to 2.8 min (13 faces) on 16 vCPUs (AMD EPYC), summing to 4.0 min.", "r²SCAN relaxation in a fixed cell, 4 runs (cell with vacuum): from 19 s (12 atoms, 144 k-points, 5 steps) to 3.8 min (60 atoms, 36 k-points, 5 steps) on 16 vCPUs (Intel Xeon), summing to 6.5 min.", "r²SCAN single point, 4 runs: from 32 s (6 atoms, 2,592 k-points) to 65 s (12 atoms, 324 k-points, cell with vacuum) on 4 vCPUs (Intel Xeon), summing to 3.3 min.", "r²SCAN single point, 4 runs: from 30 s (12 atoms, 1,512 k-points) to 3.3 min (60 atoms, 72 k-points, cell with vacuum) on 16 vCPUs (Intel Xeon), summing to 6.6 min.", "Together these used 4.8 vCPU-hours.", "These runs were for 4 cuts of its faces together."]}}